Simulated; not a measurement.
{"formula": "MoNi2Pd", "space_group": "Pmmm", "property": "optical response and colour of a metal", "method": {"name": "r²SCAN", "program": "dft", "known_error": "In our tests on 21 metals, its reflectance near 633 nm missed the measured one by 4 percentage points in the median, but by 19 to 28 in copper, TiN and AuAl₂, and in an earlier test by 38 in VN."}, "notes": ["The spectrum is that of independent particles, without local fields or spin–orbit coupling. The free electrons' damping isn't calculated, but taken as 0.1 eV. The transitions between bands are smeared by 0.1 eV, and their lifetimes, which would smooth peaks and dips, are left out.", "A reflectance is a flat surface's at normal incidence, and the colour is that of its mirror reflection in daylight. They and ε are means over polarisations. The film is free-standing and has that mean ε, and the sunlight is AM1.5G. The sphere is far smaller than the wavelength, and a value for a range is a mean over photon energy. The dip is the lowest clear local minimum from 390 to 750 nm, and its place is only rough.", "The lowest plasmon is taken as the first energy at which ε₁ rises through zero with an ε₂ under 2, or under 5 if that zero is sharp. The strongest peak of energy loss can lie far higher. Over 8 eV ε₁ often grazes zero, so the plasmon can be many eV wide, and another zero could have counted. Its energy hasn't been tested against measurement."], "values": {"unscreened_plasma_energy_of_free_electrons_eV": 5.43, "least_unscreened_plasma_energy_over_polarisations_eV": 4.47, "polarisation_of_plasmon_and_onset": "along c", "lowest_plasmon_eV": 9.26, "interband_onset_eV": null, "reflectance_percent": {"450 nm": 68, "550 nm": 66, "633 nm": 63, "650 nm": 63}, "permittivity_at_633_nm": {"ε1": -0.13, "ε2": 37}, "dip_in_reflectance": {"wavelength_nm": 640, "reflectance_percent": 63}, "interband_ε2": {"0.5 eV": 59, "0.75 eV": 49, "1 eV": 53, "1.25 eV": 51, "1.5 eV": 42, "2 eV": 37, "3 eV": 22, "5 eV": 7.2}, "plasmonic_quality_−ε1/ε2_at_633_nm": 0.0, "colour_CIELAB": {"L*": 85, "a*": -1, "b*": -3, "C*": 3}, "sunlight_absorbed_by_an_opaque_piece_percent": 32, "daylight_through_a_10_nm_film_percent": 10, "width_of_hyperbolic_range_eV": 0.0, "absorption_of_a_small_sphere_in_water_um2_per_um3": {"400 to 700 nm": 7.9, "700 to 1350 nm": 3.1}, "mean_interband_ε2_from_800_to_2500_nm": 50}, "structure": {"cell": {"a": 2.669, "b": 3.61, "c": 5.307}, "sites": [["Mo", "1a", 0, 0, 0], ["Ni", "2t", 0.5, 0.5, 0.2404], ["Pd", "1c", 0, 0, 0.5]], "relaxed_in": "r²SCAN", "starting_structure": "a calculated one from the Alexandria database"}, "ground_state": {"method": "r²SCAN", "program": "dft", "energy_above_hull_meV_per_atom": 89, "magnetic_order": "none"}, "notes_on_the_results": {"notes": ["The free electrons' plasma energy is 5.43 eV (5.8 along a, 4.5 along b and 5.9 along c). The plasmon is given for light polarised along c, where the crystal conducts best. With the transitions between bands, the lowest plasmon lies at 9.26 eV, where that polarisation's ε₁ rises through zero and ε₂, with the free electrons' part, is 1.8.", "For light polarised along c, the ε₂ of the transitions between bands is already over 1 at 0.3 eV, the lowest energy that is looked at, so no onset is given. A clear window, in which it stays under 1 just above the plasmon, is looked for only where the plasmon lies under 5 eV.", "At 633 nm, by axis, ε is 1.8 + 32i along a, 0.15 + 43i along b and −2.4 + 37i along c. Depending on the polarisation, it reflects 60% along a, 65% along b and 64% along c, a contrast of 5 points.", "The absorption of a small sphere of it in water has no strong, clear peak between 0.5 and 5 eV, but rises to 58 μm² per μm³ by 5 eV. The sphere's plasmon needs ε₁ near −3.5 and a small ε₂.", "From 0.68 eV to 1.50 eV, ε₁ is negative for one polarisation and positive for another, and that is the widest of several such stretches. But to count as hyperbolic it has to be larger in size than ε₂ in both, and no such range is 0.05 eV wide. Within that stretch it comes nearest at 0.83 eV, where ε is −18 + 63i along a, 14 + 46i along b and −12 + 54i along c."]}, "run_times": {"this_property": ["r²SCAN single point with independent-particle optics (4 atoms, 1,056 k-points, 264-point k-mesh for the optics, 73 bands, k·p interpolation between the k-points): 37 s on 4 vCPUs (AMD EPYC)."]}}